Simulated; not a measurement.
{"material": "amorphous Ge₂₅As₁₇Se₄₄Te₁₄", "nominal_atomic_percent": {"As": 17.0, "Ge": 25.0, "Se": 44.0, "Te": 14.0}, "how_its_cells_were_made": "A learned potential (a NEP) cooled 6 melts of about 100 atoms (starting temperature 1200 K) at 0.7 K/ps, under 0.3 GPa, and another, PET-MAD, annealed them. VASP, in r²SCAN+rVV10 without spin, then relaxed each glass's atoms and volume at 0 K. The melts were cooled under a load, which was chosen to bring six trial glasses near their measured densities. So fast a quench leaves more disorder than a real glass has, and the composition may really crystallise or unmix.", "cell": "Number 3 of 6. One cell's values scatter about the glass's.", "atoms_in_the_cell": {"As": 16, "Ge": 24, "Se": 43, "Te": 14}, "structure": {"method": "A learned potential's quench, last relaxed in r²SCAN+rVV10 by our DFT code.", "cubic_cell_side_angstrom": 14.315, "positions_angstrom": {"As": [[6.49, 8.46, 5.23], [11.67, 2.42, 2.64], [13.17, 0.74, 1.51], [9.71, 13.99, 3.38], [12.19, 8.87, 0.21], [10.42, 12.4, 8.87], [1.61, 12.35, 6.75], [0.6, 10.29, 4.15], [9.24, 4.26, 4.61], [6.19, 6.94, 3.21], [9.84, 7.19, 2.4], [3.58, 3.13, 8.41], [6.26, 5.01, 9.38], [11.14, 10.08, 2.13], [12.16, 6.77, 1.54], [6.52, 12.7, 7.47]], "Ge": [[3.29, 4.32, 14.13], [10.65, 4.39, 9.91], [3.83, 7.34, 3.83], [9.89, 6.47, 13.17], [6.51, 9.01, 9.02], [3.95, 1.15, 11.6], [2.88, 0.25, 3.71], [6.7, 13.86, 13.81], [7.45, 6.31, 11.11], [9.12, 1.17, 9.22], [0.08, 8.66, 9.58], [0.77, 2.23, 1.46], [14.26, 9.23, 6.25], [12.45, 7.26, 8.74], [14.18, 11.09, 9.93], [3.98, 8.02, 0.39], [7.95, 4.24, 7.67], [1.98, 1.33, 8.75], [12.71, 12.37, 13.47], [1.66, 10.15, 12.64], [0.07, 4.19, 8.79], [8.15, 11.12, 6.53], [2.98, 3.86, 3.79], [6.2, 13.59, 2.7]], "Se": [[3.8, 6.34, 13.0], [9.89, 6.61, 10.7], [0.05, 2.11, 7.63], [13.72, 5.75, 7.2], [7.01, 4.78, 5.56], [11.81, 5.35, 13.93], [6.88, 12.02, 1.06], [2.24, 4.67, 9.77], [9.55, 1.58, 1.84], [3.86, 10.07, 13.56], [0.85, 8.08, 11.77], [4.78, 3.07, 12.73], [6.8, 8.56, 11.34], [4.77, 13.38, 12.41], [7.95, 1.88, 7.31], [4.23, 12.64, 3.68], [6.13, 8.44, 1.35], [12.87, 4.11, 10.7], [3.18, 13.85, 7.78], [7.69, 10.34, 4.32], [9.89, 8.77, 13.66], [2.56, 0.7, 1.4], [12.09, 9.13, 7.17], [4.16, 9.23, 5.2], [1.63, 1.06, 11.11], [1.72, 8.87, 7.8], [0.67, 3.5, 3.47], [14.26, 7.93, 4.24], [10.13, 12.42, 6.49], [1.91, 11.75, 10.92], [10.34, 4.73, 7.6], [12.23, 11.38, 11.34], [4.07, 2.01, 4.82], [1.01, 3.75, 13.94], [5.15, 1.72, 9.63], [2.31, 7.68, 2.02], [3.04, 5.64, 5.32], [7.58, 14.1, 4.56], [9.13, 2.86, 10.95], [8.67, 9.35, 8.07], [4.37, 4.42, 1.93], [13.91, 12.6, 8.07], [11.33, 0.33, 9.04]], "Te": [[0.45, 11.28, 0.37], [0.62, 13.97, 4.88], [7.58, 5.29, 13.5], [11.34, 1.06, 4.9], [10.36, 6.63, 4.91], [10.44, 12.01, 0.45], [7.88, 13.19, 9.84], [8.94, 14.23, 12.69], [12.8, 0.68, 13.26], [6.15, 1.39, 1.22], [12.82, 11.67, 3.35], [5.16, 6.96, 8.13], [9.1, 4.66, 2.04], [4.95, 11.04, 8.69]]}}, "density": {"method": "The volume that VASP's r²SCAN+rVV10 gave after the learned potential's quench.", "known_error": "It was about 4% under the measured density in 32 chalcogenide glasses and films.", "g_per_cm3": 4.6}, "thermal_conductivity": {"method": "Calculated by the harmonic theory of Allen and Feldman, in r²SCAN+rVV10 without spin, by our plane-wave PAW DFT code. That relaxed the cell's atoms again at its volume, to 0.003 eV/Å, and found its force constants by perturbation theory, at 300 eV and Γ. They were interpolated to 4×4×4 wavevectors, with the long-ranged forces of the Born charges. A mode's diffusivity sums its couplings to the others by the heat flux, and we gave that sum's delta function a Gaussian's standard deviation of 0.4 meV, which is four spacings of the lower half of the modes. The modes have Bose–Einstein statistics, and the structure is frozen at every temperature. Anharmonicity, the long free paths of sound waves, any electrons' heat and a film's interfaces are left out.", "known_error": "It usually reads low, and it failed its check on changes. For about 35 chalcogenide glasses and films at room temperature, it gave a median of about 0.75 of the measured value, and 0.6 to 1.15 for eight in ten. Most bulk selenides read about 0.7, as did Ge₂Sb₂Te₅, the best-measured film, while one laboratory's films and two Te-rich glasses mostly read high. It followed the changes among bulk Ge–Ga–Se glasses, but among like tellurides it did worse than assuming none. Other temperatures are unchecked, and many such glasses soften or crystallise below 600 K.", "at_300_k_w_per_m_k": 0.143, "along_x_y_and_z_at_300_k_w_per_m_k": [0.118, 0.161, 0.15], "by_temperature_w_per_m_k": {"100 K": 0.129, "150 K": 0.137, "200 K": 0.14, "250 K": 0.142, "300 K": 0.143, "400 K": 0.144, "500 K": 0.145, "600 K": 0.145}}, "dielectric_response": {"method": "Perturbation theory in r²SCAN+rVV10 by our DFT code, on one shifted k-point, with the ions' part from the harmonic modes at Γ. One soft mode can dominate that part in a cell.", "known_error": "These weren't checked against measurements, and defect levels in a quenched cell's gap can inflate them. In 99 chalcogenide cells the electronic constant was a median 6% above that of a method in VASP, and the static one 9%. In this cell, the program warned that the k-points may be too few for this response.", "electronic_dielectric_constant": 8.69, "static_dielectric_constant": 12.2, "mean_born_charges_e": {"As": 0.75, "Ge": 2.3, "Se": -1.4, "Te": -0.5}}, "run_times": ["r²SCAN+rVV10 relaxation, perturbation theory with a field and Allen–Feldman sums in our DFT code (97 atoms): 914 s on 16 vCPUs (AMD EPYC)."]}